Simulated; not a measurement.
{"formula": "PbMoO4", "space_group": "I4_1/a", "property": "the electronic and static permittivities, Born charges and optical vibrations at Γ", "method": {"name": "the dielectric response, starting from the crystal as relaxed in LDA", "program": "our DFT code", "run_in": "LDA", "as_run": ["Our DFT code calculated the response to a field and the vibrations at Γ by perturbation theory in LDA, for the relaxed crystal."], "by_quantity": ["birefringence: LDA, of the electrons alone, at long wavelengths; in size", "refractive index: LDA, of the electrons alone, at long wavelengths"], "in_general": "Perturbation theory gives the electronic permittivity and, except in most magnets, the Born charges. Where it can't take the ground state's functional, another stands in. Harmonic vibrations give the ions' part. Against measurements, r²SCAN's electronic permittivity was typically 5% off (HSE06's 2%), at worst 31% high or 66% low, and the top frequency 3%. Across 120 crystals, r²SCAN's static permittivity was typically 4% off below 20, and 21% above. Our DFT code gives the electrons' response and force constants. A repeat uses VASP. Our own scripts take slopes where runs give only forces or Berry phases, impose symmetry and sum rules, find the modes, and apply Gonze and Lee's formulas."}, "notes": ["Our DFT code calculated the response to a field and the vibrations at Γ by perturbation theory in LDA, for the relaxed crystal."], "values": {"electronic_permittivity": 5.77, "static_permittivity": 22.4, "refractive_index": 2.402, "birefringence": 0.12, "lowest_optical_vibration_at_Γ_in_cm⁻¹": 67, "highest_vibration_at_Γ_without_the_longitudinal_shift_in_cm⁻¹": 876, "highest_vibration_at_Γ_with_the_longitudinal_shift_in_cm⁻¹": 888}, "structure": {"origin_choice": 2, "cell": {"a": 5.371, "c": 11.711}, "sites": [["Pb", "4a", 0, 0.25, 0.125], ["Mo", "4b", 0, 0.25, 0.625], ["O", "16f", 0.1468, 0.0178, 0.7086]], "relaxed_in": "LDA", "starting_structure": "a measured one from the Crystallography Open Database"}, "notes_on_the_results": {"notes": ["Electronic permittivity ε∞, with the ions held: 5.96 in the plane of a and b and 5.39 along c, with a mean of 5.77. Well below the gap and above the vibrations, the mean gives a refractive index of 2.402, and the birefringence is 0.120, with the lower index for a field along c.", "Born charges in e, as means over directions: Pb +4.00, Mo +5.08, O −2.27 (principal values −4.27, −1.65 and −0.89).", "Static permittivity, with the ions free and the cell held: 22.7 in the plane of a and b and 21.9 along c, with a mean of 22.4. Of the 16.7 that the ions add to the mean, 7.62 comes from the vibration at 101 cm⁻¹ (kinetic energy 38% O, 31% Pb and 31% Mo), 4.34 from that at 87 cm⁻¹ (43% Pb, 36% Mo and 20% O) and 1.70 from that at 109 cm⁻¹ (85% O and 13% Pb). The polar vibrations' mean frequency, weighted by what each adds and taken over inverse squares, is 106 cm⁻¹.", "Optical vibrations at Γ, without the longitudinal shift, run from 67 to 876 cm⁻¹, and number 33. The lowest one's kinetic energy is 60% Mo, 22% O and 18% Pb, and the highest one's 100% O. With the field that a long polar wave brings, the highest frequency in any direction is 888 cm⁻¹, and that vibration's kinetic energy is 79% O and 21% Mo."]}, "run_times": {"this_calculation": ["Our DFT code, LDA DFPT Γ-point phonons, permittivity and Born charges with their ground state (12 atoms, 5×5×5 k-mesh, 6×6×6 k-mesh for the field's response in a reduced basis): 1.8 min on 16 vCPUs (Intel Xeon)."]}}